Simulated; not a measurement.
{"molecule": "XeF", "what": "The cross section and rate for the ionisation of xenon monofluoride by electrons, with its polarisability, in the gas", "formula": "FXe", "about": "Each species is calculated as one molecule in vacuum, in its lowest form found. Molecules are chosen to fill series, and some have never been made.", "series": ["The ions of MF, in the gas", "The ions of XeFₙ, in the gas"], "method": {"structure": "The lowest form found of the neutral, a doublet, from starts that the learned potential OrbMol-v2 proposed. It was relaxed in ωB97X-D3(BJ), in PySCF.", "cross_section": "The binary-encounter-Bethe (BEB) model of Kim and Rudd (Phys. Rev. A 50, 3954), a formula with no fitted constant, on the binding and kinetic energies of Hartree–Fock orbitals from PySCF 2.15.1. Those are in def2-TZVP. The level with the largest share (89%) of the orbital that ωB97X-D3(BJ)'s ion lacks is moved to ωB97M-V's vertical ionisation energy, as is any that lies above that, and the others keep Hartree–Fock's energies, which are often too deep. The rates depend strongly on those levels, so they're rougher than the peak. It's the total over all the ions that a collision gives, but leaves out excitation followed by autoionisation. Orbitals of like energies are listed together. Atoms beyond Ne have that basis uncontracted, and SBKJC core potentials, after Huo and Kim (Chem. Phys. Lett. 319, 576). Ionisation from those cores is left out.", "on_G₀W₀'s_levels": "The same sum, on ωB97X-D3(BJ)'s orbitals in that basis, with their binding energies from PySCF's G₀W₀ (density-fitted, by analytic continuation), and with no level moved. Each estimates a band of the photoelectron spectrum, without spin–orbit coupling, though beyond about 20 eV a real band often breaks up into satellites. Levels that DFT puts deeper than 40 eV only keep DFT's energies, and are marked so. A level's make-up is Löwdin's, in the free atoms' orbitals. Each spin has levels of its own, which only roughly stand for the ion's multiplets.", "dipole_and_polarisability": "ωB97M-V without its VV10 term, in PySCF, with all electrons in x2c-TZVPPall and diffuse functions. The polarisability is the electronic part alone, from the dipole in small static fields."}, "checks_against_measurements": ["On 13 measured peak cross sections of main-group molecules (etchants, CO2 and halides of Si, Ga, Ge and Sn), BEB on Hartree–Fock's levels is off by a mean of 1.54 Å² (20.6%), and it misses the limits that were set beforehand (20% in values, 50% in their differences, and 85% of those with the right sign). Its mean signed error is -9.8%, and its largest is 3.71 Å². Its differences between related molecules are 38% off, and 10 of the 11 that are clearly not zero have the right sign. On those 13, BEB on G₀W₀'s levels is off by 22.7%, and misses the limits too. On 7 more (alcohols, oxides of nitrogen and C2H2), which are too few to judge, the two are off by 12.5% and 20.6%, or 16.1% and 19.5% with a rough value for SiMe4.", "The rates, and the cross sections away from the peak, aren't checked.", "On 240 measured photoelectron bands up to 20 eV, of 50 small closed-shell molecules with no metal (matched in order), G₀W₀ is off by a mean of 0.24 eV (1.6%) and at most 1.0 eV, which passes the limit of 3% that was set beforehand. On 58 measured first bands of closed shells, many with heavy atoms, G₀W₀ is off by a mean of 0.15 eV (1.3%) and at most 0.5 eV, which passes the limit of 3% that was set beforehand. Radicals' aren't checked.", "On 16 measured polarisabilities (of hydrides, halides, three metallocenes and OsO4), ωB97M-V is off by a mean of 0.31 Å³ (3.6%), which passes the limit of 6% that was set beforehand, as do its trends. It had no case like this one, so this counts as unchecked."], "doubts": ["Some of these results are doubtful; see the notes after them."], "vertical_ionisation_energy_eV": {"ωB97M-V": 11.8, "PBE0-D3(BJ)": 11.92, "r²SCAN-D4": 11.91, "B2GP-PLYP-D3(BJ)": 11.86, "CCSD(T)": 11.52}, "Hartree–Fock_orbitals_[binding_eV,kinetic_eV,electrons]": [[12.2, 22.9, 1, "moved to the ionisation energy"], [12.6, 16.3, 4], [12.8, 20.0, 1], [18.2, 86.0, 2], [19.5, 89.6, 2], [22.6, 88.5, 1], [27.6, 12.8, 1], [28.1, 14.5, 1], [40.2, 106.7, 1], [45.1, 113.2, 1], [717.3, 1013.5, 2]], "BEB_cross_section_Å²": {"12 eV": 0.0104, "15 eV": 0.784, "20 eV": 2.15, "30 eV": 3.98, "50 eV": 5.42, "70 eV": 5.69, "100 eV": 5.51, "200 eV": 4.36, "500 eV": 2.58, "1000 eV": 1.57}, "its_peak": {"eV": 72, "Å²": 5.69}, "BEB_rate_coefficient_for_Maxwellian_electrons_m³_per_s": {"kT = 2 eV": {"value": 9.2e-17, "with_the_methods'_highest_and_lowest_ionisation_energies": [9.1e-17, 9.6e-17]}, "kT = 3 eV": {"value": 9.6e-16, "with_the_methods'_highest_and_lowest_ionisation_energies": [9.5e-16, 9.9e-16]}, "kT = 5 eV": {"value": 7.2e-15, "with_the_methods'_highest_and_lowest_ionisation_energies": [7.2e-15, 7.3e-15]}, "kT = 10 eV": {"value": 3.9e-14, "with_the_methods'_highest_and_lowest_ionisation_energies": [3.9e-14, 4e-14]}}, "on_G₀W₀'s_levels": {"G₀W₀_levels_[binding_eV,kinetic_eV,electrons,make-up]": [[12.1, 37.2, 1, "80% Xe 5p"], [12.6, 32.5, 2, "79% Xe 5p, 21% F 2p"], [12.9, 25.7, 2, "88% Xe 5p"], [13.2, 32.5, 1, "69% Xe 5p, 30% F 2p"], [14.1, 69.2, 2, "78% F 2p, 21% Xe 5p"], [14.8, 78.1, 2, "88% F 2p"], [16.6, 73.6, 1, "80% F 2p"], [25.1, 13.8, 2, "98% Xe 5s"], [33.9, 106.7, 1, "97% F 2s"], [35.9, 110.5, 1, "98% F 2s"], [673.6, 1012.9, 2, "100% F 1s", "DFT's"]], "BEB_cross_section_Å²": {"15 eV": 0.562, "20 eV": 1.97, "30 eV": 3.9, "50 eV": 5.56, "70 eV": 5.97, "100 eV": 5.89, "200 eV": 4.78, "500 eV": 2.86, "1000 eV": 1.75}, "its_peak": {"eV": 78, "Å²": 5.99}, "BEB_rate_coefficient_for_Maxwellian_electrons_m³_per_s": {"kT = 2 eV": 7.1e-17, "kT = 3 eV": 8.1e-16, "kT = 5 eV": 6.5e-15, "kT = 10 eV": 3.8e-14}, "agreement": "Its first level, at 12.05 eV, is within 1% of ωB97M-V's vertical ionisation energy without its spin–orbit shift. Its peak is 5% above that on Hartree–Fock's levels, and its rate at kT = 3 eV is 16% below theirs."}, "in_ωB97M-V": {"dipole_moment_D": 2.37, "mean_polarisability_Å³": 5.81}, "atoms_in_ωB97X-D3(BJ)_Å": "Xe 0.000 0.000 0.000; F 1.009 -2.111 0.436", "notes_on_the_results": {"doubts": ["In ωB97M-V, XeF⁺ at the neutral's structure is a mixture of spins (⟨S²⟩ is 0.51, against 0.00 for a pure singlet), and no energy is corrected for that."]}, "run_times": ["ωB97X-D3(BJ) relaxations of a neutral species, with its vibrations, and its single points in four functionals and with spin–orbit coupling, and its ions at that structure, its Hartree–Fock orbitals and its dipole in small fields, in PySCF (2 atoms): 97 s on 4 vCPUs (AMD EPYC).", "ωB97X-D3(BJ) single points of a neutral and its cation, with the neutral's Hartree–Fock orbitals and G0W0 levels, in PySCF (2 atoms): 17 s on 4 vCPUs (AMD EPYC)."]}